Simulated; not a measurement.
{"formula": "MnAl2Cl8", "space_group": "C2/c", "property": "magnetic ordering temperature, exchange couplings and magnons", "method": {"name": "r²SCAN+U+rVV10 (U = 1.7 eV on Mn) fit to collinear orders' energies, with a classical Monte Carlo", "program": "The DFT code and UppASD 6.0.2", "known_error": "On oxides and fluorides with a U it was mostly too low, and came within a quarter of the measured ordering temperature for 7 of 9 in our first test but only 1 of 11 in a second, where it gave 0.1 to 2 times the measured one, and it was far too high for a ferromagnetic iodide."}, "notes": ["These values belong to the calculated collinear order, which may well not be the real one, and another order would have others.", "The couplings are from the energies of collinear orders, with the relaxed crystal held. 15 runs were made, in cells of up to 44 atoms. The k-meshes have 9 to 18 points.", "The model leaves out anisotropy, which can hold a collinear order against a small gain.", "The Curie–Weiss temperature is much rougher than an ordering temperature, and can have the wrong sign where couplings compete.", "A coupling's neighbours are the number of such pairs that an atom of its first site has, on average.", "With the same couplings, quantum spins S would have mean-field and Curie–Weiss temperatures (S + 1)/S times as large as these classical ones.", "With a U the couplings and magnons may still be too strong. Classical spins order too low, which can hide that in the temperature.", "The remaining notes are on the crystal's structure and ground state.", "In our tests on five chlorides and bromides, the gap in r²SCAN with a U was up to 1.5 eV too narrow.", "r²SCAN+U+rVV10 can choose the wrong magnetic order, or give one to a crystal that really has none."], "caution": "Some of these results are doubtful; see the notes after them.", "values": {"neel_temperature_K": null, "mean_field_temperature_K": null, "curie_weiss_temperature_K": -1.2, "model_keeps_the_order": false, "magnon_bandwidth_meV": null, "mean_spins_with_what_they_induce_μB": {"Mn": 5.0}, "chief_couplings": [{"pair": "Mn–Mn", "distance_Å": 5.84, "neighbours": 2, "spins": "opposed", "J_meV": -0.09}, {"pair": "Mn–Mn", "distance_Å": 7.26, "neighbours": 2, "spins": "opposed", "J_meV": -0.03}, {"pair": "Mn–Mn", "distance_Å": 7.52, "neighbours": 2, "spins": "opposed", "J_meV": -0.03}, {"pair": "Mn–Mn", "distance_Å": 7.58, "neighbours": 2, "spins": "parallel", "J_meV": -0.02}, {"pair": "Mn–Mn", "distance_Å": 9.37, "neighbours": 2, "spins": "opposed", "J_meV": 0.0}]}, "structure": {"cell": {"a": 16.981, "b": 7.583, "c": 11.672, "beta": 131.75}, "sites": [["Mn", "4e", 0, -0.0165, 0.25], ["Al", "8f", 0.0905, 0.2579, 0.5351], ["Cl", "8f", 0.0696, 0.2288, 0.1837], ["Cl", "8f", 0.0917, 0.2548, 0.7225], ["Cl", "8f", 0.1619, 0.0208, 0.5328], ["Cl", "8f", 0.1633, 0.4894, 0.5482]], "relaxed_in": "r²SCAN+U+rVV10 (U = 1.7 eV on Mn)", "starting_structure": "a calculated one from the Alexandria database"}, "ground_state": {"method": "r²SCAN+U+rVV10", "program": "dft", "energy_above_hull_meV_per_atom": 19, "magnetic_order": "antiferromagnetic", "kind_of_order_is_decided_in_this_method": false}, "notes_on_the_results": {"notes": ["They are fitted to E = −Σ J e·e over pairs of unit vectors, so a positive J favours parallel spins. There are 6 couplings, out to 9.4 Å, which take in those of longer bonds. Of the couplings, 1 is too small to tell from none, and taken as none. The fit misses the energies by 0.00 meV per spin, where those energies span 0.28 meV per spin.", "All of one atom's couplings add up to: Mn +0.24 meV. In such a sum each counts as positive where it favours this order. In the model, parallel spins lie 0.28 meV per spin above this order, with the structure held.", "Cooled in UppASD, the model ends in a spiral or canted state, 0.01 meV per spin below this order. That gain is 4.2% of the cooled state's energy. In that state the Mn–Mn pairs at 7.26 Å that are opposed in this order have a mean cosine of −0.66, and the Mn–Mn pairs at 7.58 Å that are parallel in this order have a mean cosine of −0.14.", "In a classical Monte Carlo (UppASD) the cooled state orders at 0.49 K, against 0.95 K in mean field. Since that state isn't the collinear order that was calculated, neither of its temperatures is given as a value.", "The remaining notes are on the crystal's structure and ground state.", "The crystal's relaxation moved far from the starting structure.", "The magnetic order is undecided, since the lowest states are too close to rank with confidence.", "The gap depends on the order: in r²SCAN+U+rVV10 and on the same k-points, another state, with a net moment of 5.0 μB per formula unit, has a gap that is 0.09 eV narrower."]}, "run_times": {"this_property": ["r²SCAN+U+rVV10 single point, 15 runs (spin-polarised): from 9 s to 31 s (both of those: 44 atoms, 12 k-points) on 16 vCPUs, summing to 4.5 min.", "UppASD, classical Heisenberg Monte Carlo temperature scan with the model's ground state (2 spins and 10 couplings per cell, supercells of some thousands of spins): 41 s on 16 vCPUs (AMD EPYC).", "Together these used 83 vCPU-minutes."]}}